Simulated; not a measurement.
{"formula": "Li2SO4", "space_group": "P2_1/c", "property": "infrared spectrum", "method": {"name": "r²SCAN, from the harmonic vibrations at Γ and the Born charges", "program": "dft", "known_error": "In our tests of r²SCAN on 200 measured infrared and Raman lines of 41 crystals, half of the frequencies were within 1.6% and nine in ten within 7%, soft ones worst, but no intensity was compared with a measurement."}, "notes": ["By symmetry, the optical modes are 21Ag + 21Bg, seen in Raman spectra alone; and 20Au + 19Bu, seen in infrared spectra alone.", "Only a few kinds of bond are examined in naming a mode's motion, so it may also stretch others.", "The lines are at their harmonic, transverse frequencies. Stability away from Γ wasn't calculated. Intensities are areas, averaged over directions and for a mole of the formula as it's written. A relative one has the largest as 100, and is null where symmetry forbids the line. Brackets give the direction of the field that is absorbed. Only the main shares of the kinetic energy are given.", "The remaining notes are on the crystal's structure and ground state.", "The gap in r²SCAN is typically 20 to 30% too narrow, by our tests."], "caution": "Some of these results are doubtful; see the notes after them.", "structure": {"cell": {"a": 8.441, "b": 4.949, "c": 8.208, "beta": 107.82}, "sites": [["Li", "4e", 0.1199, 0.0708, 0.2998], ["Li", "4e", 0.3713, 0.0762, 0.0621], ["S", "4e", 0.248, 0.5649, 0.1866], ["O", "4e", 0.1003, 0.0521, 0.7224], ["O", "4e", 0.2247, 0.6409, 0.6577], ["O", "4e", 0.2718, 0.0646, 0.5335], ["O", "4e", 0.3948, 0.5089, 0.3361]], "relaxed_in": "r²SCAN", "starting_structure": "a measured one from the Crystallography Open Database"}, "values": {"infrared_active_lines": 39, "strongest_line_cm-1": 1101, "its_intensity_km_per_mol": 697, "total_intensity_km_per_mol": 3622, "highest_polar_longitudinal_frequency_cm-1": 1227, "lines": [{"frequency_cm-1": 75, "symmetry": "Bg", "relative_intensity": null, "raman_active": true, "kinetic_energy": "O 68%, S 25%", "motion": "shifts SO₄ groups"}, {"frequency_cm-1": 84, "symmetry": "Bg", "relative_intensity": null, "raman_active": true, "kinetic_energy": "O 73%, S 21%", "motion": "shifts SO₄ groups"}, {"frequency_cm-1": 90, "symmetry": "Ag", "relative_intensity": null, "raman_active": true, "kinetic_energy": "O 62%, S 30%", "motion": "shifts SO₄ groups"}, {"frequency_cm-1": 98, "symmetry": "Ag", "relative_intensity": null, "raman_active": true, "kinetic_energy": "O 66%, S 27%", "motion": "shifts SO₄ groups"}, {"frequency_cm-1": 108, "symmetry": "Au (∥ b)", "relative_intensity": 0, "raman_active": false, "kinetic_energy": "O 91%", "motion": "turns SO₄ groups"}, {"frequency_cm-1": 114, "symmetry": "Bg", "relative_intensity": null, "raman_active": true, "kinetic_energy": "O 82%", "motion": "turns SO₄ groups"}, {"frequency_cm-1": 120, "symmetry": "Au (∥ b)", "relative_intensity": 0, "raman_active": false, "kinetic_energy": "O 62%, S 28%", "motion": "shifts SO₄ groups"}, {"frequency_cm-1": 125, "symmetry": "Bu (⊥ b)", "relative_intensity": 0, "raman_active": false, "kinetic_energy": "O 94%", "motion": "turns SO₄ groups"}, {"frequency_cm-1": 125, "symmetry": "Ag", "relative_intensity": null, "raman_active": true, "kinetic_energy": "O 87%", "motion": "turns SO₄ groups"}, {"frequency_cm-1": 138, "symmetry": "Au (∥ b)", "relative_intensity": 0, "raman_active": false, "kinetic_energy": "O 94%", "motion": "turns SO₄ groups"}, {"frequency_cm-1": 139, "symmetry": "Ag", "relative_intensity": null, "raman_active": true, "kinetic_energy": "O 85%", "motion": "turns SO₄ groups"}, {"frequency_cm-1": 140, "symmetry": "Bu (⊥ b)", "relative_intensity": 0, "raman_active": false, "kinetic_energy": "O 63%, S 28%", "motion": "shifts SO₄ groups"}, {"frequency_cm-1": 143, "symmetry": "Bg", "relative_intensity": null, "raman_active": true, "kinetic_energy": "O 79%", "motion": "turns SO₄ groups"}, {"frequency_cm-1": 153, "symmetry": "Au (∥ b)", "relative_intensity": 0, "raman_active": false, "kinetic_energy": "O 77%, Li 16%", "motion": "turns SO₄ groups"}, {"frequency_cm-1": 156, "symmetry": "Bu (⊥ b)", "relative_intensity": 1, "raman_active": false, "kinetic_energy": "O 94%", "motion": "turns SO₄ groups"}, {"frequency_cm-1": 167, "symmetry": "Ag", "relative_intensity": null, "raman_active": true, "kinetic_energy": "O 73%, S 19%"}, {"frequency_cm-1": 181, "symmetry": "Bg", "relative_intensity": null, "raman_active": true, "kinetic_energy": "O 69%, S 26%", "motion": "shifts SO₄ groups"}, {"frequency_cm-1": 209, "symmetry": "Au (∥ b)", "relative_intensity": 0, "raman_active": false, "kinetic_energy": "O 72%, S 24%", "motion": "shifts SO₄ groups"}, {"frequency_cm-1": 223, "symmetry": "Ag", "relative_intensity": null, "raman_active": true, "kinetic_energy": "O 82%", "motion": "turns SO₄ groups"}, {"frequency_cm-1": 239, "symmetry": "Bg", "relative_intensity": null, "raman_active": true, "kinetic_energy": "O 88%", "motion": "turns SO₄ groups"}, {"frequency_cm-1": 259, "symmetry": "Bu (⊥ b)", "relative_intensity": 0, "raman_active": false, "kinetic_energy": "O 96%", "motion": "turns SO₄ groups"}, {"frequency_cm-1": 325, "symmetry": "Bg", "relative_intensity": null, "raman_active": true, "kinetic_energy": "Li 88%"}, {"frequency_cm-1": 333, "symmetry": "Ag", "relative_intensity": null, "raman_active": true, "kinetic_energy": "Li 87%"}, {"frequency_cm-1": 344, "symmetry": "Au (∥ b)", "relative_intensity": 0, "raman_active": false, "kinetic_energy": "Li 87%"}, {"frequency_cm-1": 355, "symmetry": "Bu (⊥ b)", "relative_intensity": 24, "raman_active": false, "kinetic_energy": "Li 88%"}, {"frequency_cm-1": 362, "symmetry": "Bg", "relative_intensity": null, "raman_active": true, "kinetic_energy": "Li 82%, O 15%"}, {"frequency_cm-1": 363, "symmetry": "Ag", "relative_intensity": null, "raman_active": true, "kinetic_energy": "Li 81%, O 17%"}, {"frequency_cm-1": 378, "symmetry": "Bu (⊥ b)", "relative_intensity": 28, "raman_active": false, "kinetic_energy": "Li 80%, O 18%"}, {"frequency_cm-1": 379, "symmetry": "Au (∥ b)", "relative_intensity": 7, "raman_active": false, "kinetic_energy": "Li 81%, O 19%"}, {"frequency_cm-1": 381, "symmetry": "Ag", "relative_intensity": null, "raman_active": true, "kinetic_energy": "Li 90%"}, {"frequency_cm-1": 385, "symmetry": "Bu (⊥ b)", "relative_intensity": 1, "raman_active": false, "kinetic_energy": "Li 89%"}, {"frequency_cm-1": 391, "symmetry": "Au (∥ b)", "relative_intensity": 6, "raman_active": false, "kinetic_energy": "Li 77%, O 22%"}, {"frequency_cm-1": 403, "symmetry": "Bg", "relative_intensity": null, "raman_active": true, "kinetic_energy": "Li 67%, O 31%"}, {"frequency_cm-1": 407, "symmetry": "Au (∥ b)", "relative_intensity": 35, "raman_active": false, "kinetic_energy": "Li 84%"}, {"frequency_cm-1": 408, "symmetry": "Ag", "relative_intensity": null, "raman_active": true, "kinetic_energy": "Li 81%, O 18%"}, {"frequency_cm-1": 417, "symmetry": "Bu (⊥ b)", "relative_intensity": 17, "raman_active": false, "kinetic_energy": "O 50%, Li 49%"}, {"frequency_cm-1": 425, "symmetry": "Ag", "relative_intensity": null, "raman_active": true, "kinetic_energy": "O 68%, Li 31%", "motion": "bends SO₄ groups"}, {"frequency_cm-1": 427, "symmetry": "Bg", "relative_intensity": null, "raman_active": true, "kinetic_energy": "Li 84%"}, {"frequency_cm-1": 428, "symmetry": "Au (∥ b)", "relative_intensity": 15, "raman_active": false, "kinetic_energy": "Li 56%, O 42%"}, {"frequency_cm-1": 435, "symmetry": "Bu (⊥ b)", "relative_intensity": 6, "raman_active": false, "kinetic_energy": "Li 68%, O 32%"}, {"frequency_cm-1": 438, "symmetry": "Bg", "relative_intensity": null, "raman_active": true, "kinetic_energy": "O 55%, Li 44%"}, {"frequency_cm-1": 445, "symmetry": "Au (∥ b)", "relative_intensity": 0, "raman_active": false, "kinetic_energy": "O 51%, Li 48%"}, {"frequency_cm-1": 450, "symmetry": "Bu (⊥ b)", "relative_intensity": 23, "raman_active": false, "kinetic_energy": "Li 77%, O 21%"}, {"frequency_cm-1": 457, "symmetry": "Ag", "relative_intensity": null, "raman_active": true, "kinetic_energy": "Li 56%, O 43%"}, {"frequency_cm-1": 463, "symmetry": "Bg", "relative_intensity": null, "raman_active": true, "kinetic_energy": "Li 59%, O 41%"}, {"frequency_cm-1": 465, "symmetry": "Bu (⊥ b)", "relative_intensity": 14, "raman_active": false, "kinetic_energy": "O 49%, Li 49%"}, {"frequency_cm-1": 467, "symmetry": "Au (∥ b)", "relative_intensity": 0, "raman_active": false, "kinetic_energy": "Li 72%, O 27%"}, {"frequency_cm-1": 468, "symmetry": "Ag", "relative_intensity": null, "raman_active": true, "kinetic_energy": "Li 83%"}, {"frequency_cm-1": 522, "symmetry": "Ag", "relative_intensity": null, "raman_active": true, "kinetic_energy": "O 82%, Li 17%", "motion": "bends SO₄ groups"}, {"frequency_cm-1": 523, "symmetry": "Bg", "relative_intensity": null, "raman_active": true, "kinetic_energy": "Li 76%, O 23%"}, {"frequency_cm-1": 529, "symmetry": "Bg", "relative_intensity": null, "raman_active": true, "kinetic_energy": "O 64%, Li 36%", "motion": "bends SO₄ groups"}, {"frequency_cm-1": 535, "symmetry": "Au (∥ b)", "relative_intensity": 0, "raman_active": false, "kinetic_energy": "O 75%, Li 24%", "motion": "bends SO₄ groups"}, {"frequency_cm-1": 544, "symmetry": "Bu (⊥ b)", "relative_intensity": 0, "raman_active": false, "kinetic_energy": "O 66%, Li 32%", "motion": "bends SO₄ groups"}, {"frequency_cm-1": 602, "symmetry": "Bu (⊥ b)", "relative_intensity": 3, "raman_active": false, "kinetic_energy": "O 70%, S 25%", "motion": "bends SO₄ groups"}, {"frequency_cm-1": 610, "symmetry": "Ag", "relative_intensity": null, "raman_active": true, "kinetic_energy": "O 69%, S 23%", "motion": "bends SO₄ groups"}, {"frequency_cm-1": 612, "symmetry": "Au (∥ b)", "relative_intensity": 2, "raman_active": false, "kinetic_energy": "O 69%, S 22%", "motion": "bends SO₄ groups"}, {"frequency_cm-1": 617, "symmetry": "Bg", "relative_intensity": null, "raman_active": true, "kinetic_energy": "O 68%, S 21%", "motion": "bends SO₄ groups"}, {"frequency_cm-1": 643, "symmetry": "Bu (⊥ b)", "relative_intensity": 13, "raman_active": false, "kinetic_energy": "O 75%, S 21%", "motion": "bends SO₄ groups"}, {"frequency_cm-1": 644, "symmetry": "Bg", "relative_intensity": null, "raman_active": true, "kinetic_energy": "O 76%, S 22%", "motion": "bends SO₄ groups"}, {"frequency_cm-1": 651, "symmetry": "Ag", "relative_intensity": null, "raman_active": true, "kinetic_energy": "O 72%, S 21%", "motion": "bends SO₄ groups"}, {"frequency_cm-1": 652, "symmetry": "Au (∥ b)", "relative_intensity": 2, "raman_active": false, "kinetic_energy": "O 77%, S 18%", "motion": "bends SO₄ groups"}, {"frequency_cm-1": 661, "symmetry": "Bg", "relative_intensity": null, "raman_active": true, "kinetic_energy": "O 76%, S 18%", "motion": "bends SO₄ groups"}, {"frequency_cm-1": 662, "symmetry": "Bu (⊥ b)", "relative_intensity": 5, "raman_active": false, "kinetic_energy": "O 69%, S 20%", "motion": "bends SO₄ groups"}, {"frequency_cm-1": 667, "symmetry": "Ag", "relative_intensity": null, "raman_active": true, "kinetic_energy": "O 75%", "motion": "bends SO₄ groups"}, {"frequency_cm-1": 668, "symmetry": "Au (∥ b)", "relative_intensity": 4, "raman_active": false, "kinetic_energy": "O 74%, S 17%", "motion": "bends SO₄ groups"}, {"frequency_cm-1": 1007, "symmetry": "Ag", "relative_intensity": null, "raman_active": true, "kinetic_energy": "O 100%", "motion": "stretches S–O symmetrically"}, {"frequency_cm-1": 1009, "symmetry": "Au (∥ b)", "relative_intensity": 0, "raman_active": false, "kinetic_energy": "O 99%", "motion": "stretches S–O symmetrically"}, {"frequency_cm-1": 1011, "symmetry": "Bu (⊥ b)", "relative_intensity": 0, "raman_active": false, "kinetic_energy": "O 98%", "motion": "stretches S–O symmetrically"}, {"frequency_cm-1": 1012, "symmetry": "Bg", "relative_intensity": null, "raman_active": true, "kinetic_energy": "O 98%", "motion": "stretches S–O symmetrically"}, {"frequency_cm-1": 1101, "symmetry": "Bu (⊥ b)", "relative_intensity": 100, "raman_active": false, "kinetic_energy": "O 57%, S 43%", "motion": "stretches S–O antisymmetrically"}, {"frequency_cm-1": 1112, "symmetry": "Bg", "relative_intensity": null, "raman_active": true, "kinetic_energy": "O 56%, S 43%", "motion": "stretches S–O antisymmetrically"}, {"frequency_cm-1": 1119, "symmetry": "Ag", "relative_intensity": null, "raman_active": true, "kinetic_energy": "O 56%, S 44%", "motion": "stretches S–O antisymmetrically"}, {"frequency_cm-1": 1123, "symmetry": "Ag", "relative_intensity": null, "raman_active": true, "kinetic_energy": "O 56%, S 44%", "motion": "stretches S–O antisymmetrically"}, {"frequency_cm-1": 1124, "symmetry": "Bu (⊥ b)", "relative_intensity": 46, "raman_active": false, "kinetic_energy": "O 55%, S 44%", "motion": "stretches S–O antisymmetrically"}, {"frequency_cm-1": 1126, "symmetry": "Au (∥ b)", "relative_intensity": 89, "raman_active": false, "kinetic_energy": "O 56%, S 44%", "motion": "stretches S–O antisymmetrically"}, {"frequency_cm-1": 1134, "symmetry": "Au (∥ b)", "relative_intensity": 9, "raman_active": false, "kinetic_energy": "O 55%, S 45%", "motion": "stretches S–O antisymmetrically"}, {"frequency_cm-1": 1139, "symmetry": "Bu (⊥ b)", "relative_intensity": 64, "raman_active": false, "kinetic_energy": "O 56%, S 43%", "motion": "stretches S–O antisymmetrically"}, {"frequency_cm-1": 1146, "symmetry": "Bg", "relative_intensity": null, "raman_active": true, "kinetic_energy": "O 55%, S 45%", "motion": "stretches S–O antisymmetrically"}, {"frequency_cm-1": 1185, "symmetry": "Au (∥ b)", "relative_intensity": 1, "raman_active": false, "kinetic_energy": "O 55%, S 45%", "motion": "stretches S–O antisymmetrically"}, {"frequency_cm-1": 1192, "symmetry": "Ag", "relative_intensity": null, "raman_active": true, "kinetic_energy": "O 55%, S 44%", "motion": "stretches S–O antisymmetrically"}, {"frequency_cm-1": 1203, "symmetry": "Bg", "relative_intensity": null, "raman_active": true, "kinetic_energy": "O 56%, S 44%", "motion": "stretches S–O antisymmetrically"}]}, "ground_state": {"method": "r²SCAN", "program": "dft", "energy_above_hull_meV_per_atom": 0, "magnetic_order": "none"}, "notes_on_the_results": {"notes": ["The second strongest line, at 1126 cm⁻¹, is 89% as strong as the strongest, so a small error could make them change places.", "The Born charges, as means over directions and each element's atoms, are 1.07 for Li, 3.36 for S and −1.38 for O. A line's dipole needn't follow from the mean Born charges, since their principal values run from −2.24 to −0.88 for O.", "The remaining notes are on the crystal's structure and ground state.", "Only estimates put some other structures of this formula higher, so one may still be lower. They rest partly on a stored DFT result in the DFT code's r²SCAN+rVV10, shifted by a fit to the scale of the DFT code's r²SCAN, and partly on a structure that a learned potential relaxed, and DFT didn't."]}, "run_times": {"this_property": ["r²SCAN DFPT Γ-point phonons, permittivity and Born charges with their ground state (28 atoms, 32 k-points, further k-points of its own for the field's response): 43 s on 16 vCPUs (AMD EPYC)."]}}